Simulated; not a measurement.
{"formula": "Sc4SiS2", "space_group": "Cmcm", "property": "surface energy and work function", "of": {"face": "(0 0 1)", "terminations": ["Sc, with S at 0.76 Å, Sc at 1.50 Å and S at 2.24 Å beneath it as cut", "ScSi, with Sc at 1.54 Å beneath it as cut"]}, "method": {"name": "r²SCAN on a slab", "program": "dft", "known_error": "In our r²SCAN tests, work functions were 0.2 eV too low on average and up to 0.7 (37 faces of 16 crystals), and five elements' mean surface energies within 21% of measurement; compounds' are untested."}, "notes": ["The surface stress is rough: in our test on one face of a metal, it went from 0.8 to 1.9 N/m with the mesh and the thickness.", "The cut breaks 27.0 Sc–Sc (3.07 to 3.69 Å), 13.5 Sc–Si (2.80 to 3.30 Å) and 4.5 Sc–S (2.50 Å) bonds per nm², for the two new faces together.", "The slab's two sides differ, so its energy and stress are their means, and any pair of numbers is in the order of the terminations.", "The slab is bare and stoichiometric. A learned potential (PET-OMat) chose its cut and starting positions, from which r²SCAN relaxed it, with its middle held. A reconstruction may have been missed, and no other thickness was tried."], "values": {"mean_surface_energy_J_per_m2": 1.39, "work_function_eV": [3.04, 3.16], "mean_tensile_surface_stress_averaged_over_directions_N_per_m": 0.4, "outer_atoms_move_out_from_slab_middle_A": [{"Sc": -0.16}, {"Sc": -0.04, "Si": -0.34}]}, "structure": {"cell": {"a": 3.715, "b": 11.956, "c": 12.155}, "sites": [["Sc", "4a", 0, 0, 0], ["Sc", "4c", 0, 0.4469, 0.25], ["Sc", "8f", 0, 0.2728, 0.6237], ["Si", "4c", 0, 0.108, 0.25], ["S", "8f", 0, 0.3643, 0.0608]], "relaxed_in": "r²SCAN", "starting_structure": "a calculated one from the Alexandria database", "slab": {"atoms": 14, "thickness_A": 12.2, "surface_cell": {"a": 3.71, "b": 6.26, "gamma": 72.7}}}, "ground_state": {"method": "r²SCAN", "program": "dft", "energy_above_hull_meV_per_atom": 35, "magnetic_order": "none"}, "notes_on_the_results": {"notes": ["Another cut of this face gives 1.31 J/m².", "Another cut of this face gives 1.21 J/m²."]}, "run_times": {"this_property": ["The learned potential PET-OMat, first guess at the structure, which DFT may not use (14 atoms): 10 s on 4 vCPUs (AMD EPYC).", "The learned potential PET-OMat, screening and relaxations of candidate slabs, 3 runs (at most 112 atoms): from 42 s (1 face) to 5.7 min (14 faces) on 16 vCPUs, summing to 7.4 min.", "r²SCAN relaxation in a fixed cell (56 atoms, 15 k-points, cell with vacuum, 6 steps): 51 s on 16 vCPUs (AMD EPYC).", "r²SCAN single point, 2 runs: 20 s (14 atoms, 840 k-points) and 56 s (56 atoms, 35 k-points, cell with vacuum) on 16 vCPUs (AMD EPYC).", "r²SCAN relaxation in a fixed cell, 4 runs (cell with vacuum): from 38 s (14 atoms, 60 k-points, 5 steps) to 2.4 min (84 atoms, 12 k-points, 5 steps) on 16 vCPUs (Intel Xeon), summing to 5.9 min.", "r²SCAN single point, 7 runs: from 21 s (28 atoms, 75 k-points, cell with vacuum) to 66 s (28 atoms, 450 k-points) on 16 vCPUs, summing to 5.4 min.", "Together these used 5.5 vCPU-hours.", "These runs were for 5 cuts of its faces together."]}}